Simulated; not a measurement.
{"formula": "Ac2GeCl2", "space_group": "P-3m1", "property": "refractive index and optical absorption", "method": {"name": "r²SCAN+rVV10 by independent particles, moved to HSE06's gap, without excitons, local fields, phonons or spin–orbit coupling", "program": "dft", "known_error": "In our tests on 54 crystals with direct gaps over 1.2 eV, it missed the refractive index measured below the gap by 3% on average, while Abbe numbers were about a quarter too high, and absorption near the edge was often only half the measured."}, "notes": ["The onsets share the error of HSE06's gap. In our tests on 150 semiconductors to which it gave 1 to 4 eV, HSE06 missed the measured gap by 0.3 eV on average, and was up to about 1 eV too narrow in ionic ones."], "caution": "Some of these results are doubtful; see the notes after them.", "structure": {"cell": {"a": 4.711, "c": 8.174}, "sites": [["Ac", "2d", "1/3", "2/3", 0.2101], ["Ge", "1a", 0, 0, 0], ["Cl", "2d", "1/3", "2/3", 0.6165]], "relaxed_in": "r²SCAN+rVV10", "starting_structure": "a calculated one from the Alexandria database"}, "values": {"refractive_index_at_long_wavelengths": 3.0, "electronic_permittivity": 9.0, "refractive_index_at_589_nm": 2.8, "refractive_index_at_589_nm_by_polarisation": {"across c": 2.66, "along c": 3.25}, "birefringence_at_long_wavelengths": 0.389, "birefringence_at_589_nm": 0.59, "abbe_number": null, "onset_of_direct_absorption_at_1_per_μm_eV": 1.12, "onset_above_band_gap_eV": 0.08, "onset_of_direct_absorption_at_10_per_μm_eV": 1.34, "direct_absorption_at_589_nm_per_μm": 22, "efficiency_of_an_ideal_solar_cell_0.5_μm_thick_by_direct_absorption_percent": 30.0}, "ground_state": {"method": "r²SCAN+rVV10", "program": "dft", "energy_above_hull_meV_per_atom": 0, "magnetic_order": "none"}, "notes_on_the_results": {"notes": ["Every transition is moved up by 0.24 eV, which makes the least direct gap 1.12 eV, as in HSE06. The band gap in HSE06 is 1.04 eV, and without phonons nothing is absorbed between the two.", "The transition across r²SCAN+rVV10's least direct gap, at M, is allowed: its Kane energy 2|p|²/m is 1.19 eV, as a mean over polarisations (1.8 across c and 0.00 along c).", "Some polarisation reaches 1 per μm at 1.12 eV, and at 1.23 eV all of them do, a spread of 0.11 eV. By axis, it is first reached at 1.12 eV across c and 1.23 eV along c.", "Up to 8 eV, the mean ε₂, smoothed by 0.1 eV, has peaks of 7.1 at 1.7 eV, 5.5 at 3.2 eV and 9.7 at 5.0 eV.", "Light of 589 nm lies above the direct gap, so the index there is the real part of a complex one, which we haven't tested and which can change fast with the wavelength. The mean index doesn't rise from 656 nm to 486, where it is 2.88 and 2.36, so it has no Abbe number.", "Sunlight (AM1.5G) offers 45.9 mA/cm² above the band gap of 1.04 eV, of which a film 500 nm thick on a mirror, with no reflection at its front, absorbs 43.4 by direct transitions. With only the radiative loss of a perfect absorber with that gap, a film's efficiency would be 30.0%.", "Spin–orbit coupling, which is left out, narrows the least direct gap by 0.08 eV, and may move the onsets by as much.", "The remaining notes are on the crystal's structure and ground state.", "At its size, the gap in r²SCAN+rVV10 is typically 20 to 40% too narrow, by our tests, and can be under half the real one."]}, "run_times": {"this_property": ["HSE06 single point with band energies (5 atoms, 144 k-points, bands at 1 k-point): 38 s on 16 vCPUs (Intel Xeon).", "r²SCAN+rVV10 single point with independent-particle optics, 2 runs (5 atoms, 243 k-points): 54 s (1 k-point for the optics, 33 empty bands) and 8.4 min (52 empty bands, k·p interpolation between the k-points) on 4 vCPUs (Intel Xeon).", "Together these used 47 vCPU-minutes."]}}